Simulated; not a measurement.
{"fragment": "CHCHCCH2O", "formula": "C4H4O", "face": "Ru(10-15)", "about": "Part of a network of reactions for the thermal atomic layer deposition of Ru on itself. The slab was cut from the crystal at rev-vdW-DF2's lattice (a = 2.711, c = 4.276 Å), and is 7.2 Å thick, with its lowest 50% of atoms held. It has narrow (0001) terraces, between steps of both close-packed sorts. In rev-vdW-DF2's tests of this slab with Cl, CO and an adatom, a finer k-mesh than the energies' moved an energy of adsorption by up to 0.01 eV (0.6%), a wider cell (where the site was the same) by 0.01 eV (0.6%), and more held layers by 0.13 eV (7.0%), where the percentages are of those energies' mean size.", "method": "Plane-wave PAW DFT. rev-vdW-DF2 made the structures and vibrations, from starts that learned potentials proposed, and r²SCAN+rVV10, optB88-vdW and RPBE are single points on those structures. optB88-vdW is close kin to rev-vdW-DF2, so their agreement shows little, and RPBE has no dispersion, so it binds large fragments too weakly. A star marks what is adsorbed. Each fragment is alone in its cell on a clean face, where a film that grows is crowded and rough. Energies are electronic, with no zero-point energy unless they say so. The slab is Ru80, with its lowest 40 atoms held, in a cell of 1.35 nm² by 22.5 Å, with a dipole correction. Its k-mesh is 2×2 shifted for structures and 3×3 for energies, which are extrapolated from a Gaussian smearing of 0.2 eV. Each energy had a search for lower electronic states. rev-vdW-DF2's also tested for a magnet, and the other methods have spin only where it found one. Free molecules and solids were relaxed in rev-vdW-DF2 too, in cells and meshes of their own, and each method has one cutoff for them and the slab. Atoms count as bonded within 1.22 times the sum of their covalent radii plus 0.1 Å, and hollows of different stacking aren't told apart. Wavenumbers are with the slab held still, so by the reduced mass the stretch of a bond to one of its atoms is too low, by up to about half where that atom is much the lighter.", "search": "The learned potential PET-MAD relaxed 112 starts, which were made by docking it at random sites. It then tried 96 changes to the lowest. Another learned potential relaxed 144 more starts. DFT relaxed 5 of the proposed structures.", "known_errors": ["Against 9 binding energies of H, O and small molecules on Ru, Rh and Ir, derived from measurements, the mean absolute error was 0.33 eV (29% of the mean size) in rev-vdW-DF2, 0.49 (43%) in r²SCAN+rVV10, 0.33 (29%) in optB88-vdW and 0.29 (25%) in RPBE. In rev-vdW-DF2, all of them were too strong. RPBE's error is mostly that of NH₃ and two alkanes, which it binds too weakly or not at all. In rev-vdW-DF2, 7 differences between them of over 0.2 eV (0.61 on average) were 25% off, and 100% had the right sign. So rev-vdW-DF2 missed our pass mark (0.2 eV and 25%, with differences under 50% off and 85% right in sign). Trends between faces are barely tested. No measured case had a halogen, a precursor or a large ligand, or was on Mo or a compound.", "A random 75 early fragments were searched again, about three times as hard and from another seed. In rev-vdW-DF2 that found a state over 0.1 eV lower (3% of a mean formation energy) in 6 of them, by at most 0.8 eV. The larger ones among them had had about 50 to 65 starts on PET-MAD, where later ones have 112."], "first_starts_that_became_something_else_on_PET-MAD": {"CHCHCCHO* + H*": 10, "CHCHCHCHO*": 4, "CHCCCHO* + 2 H*": 2, "cyclo[C(CHCH)CH2O]*": 2, "others": 1}, "formation_energy_eV": {"reaction": "4 CH4(g) + H2O(g) → CHCHCCH2O* + 7 H2(g)", "rev-vdW-DF2": 2.9, "r²SCAN+rVV10": 3.19, "optB88-vdW": 2.94, "RPBE": 5.03, "range": "2.13 eV, 61% of their mean size (0.29 eV without RPBE)", "signs": "agree"}, "in_rev-vdW-DF2": {"bonded": "C to 2 Ru (×2); C to 1 Ru; O to 2 Ru", "bonds_to_the_slab_Å": {"C1–Ru(s)": [2.1, 2.12], "C3–Ru(s)": [2.53], "C5–Ru(s)": [2.08, 2.11], "O9–Ru(s)": [2.05, 2.16]}, "own_bonds_Å": {"C1–H2": 1.1, "C1–C3": 1.44, "C3–H4": 1.1, "C3–C5": 1.43, "C5–C6": 1.51, "C6–H7": 1.11, "C6–H8": 1.12, "C6–O9": 1.43}, "bader_charge_e": -1.12, "bader_charges_e": {"C1": -0.33, "H2": 0.04, "C3": -0.09, "H4": 0.03, "C5": -0.3, "C6": 0.48, "H7": 0.02, "H8": 0.01, "O9": -0.98}, "work_function_eV": {"clean": 4.87, "with_it": 4.58}, "d_band_centre_of_the_bonded_atoms_when_clean_eV": -1.42, "largest_move_of_a_slab_atom_Å": 0.12, "wavenumbers_cm-1": "157 185 217 310 323 357 383 450 473 508 617 717 850 915 935 994 1061 1158 1161 1193 1286 1362 1393 2753 2880 2952 2975", "poses_and_their_eV_above_it_on_the_structures_mesh": [["C to 2 Ru (×2); C to 1 Ru; O to 2 Ru", 0.0], ["C to 2 Ru (×2); O to 1 Ru", 0.13], ["C to 2 Ru (×2); O to 2 Ru", 0.15], ["C to 2 Ru (×2); O to 2 Ru", 0.2]], "structure_Å": "C1 0.00 0.00 0.68; H2 -0.33 0.77 1.39; C3 0.33 -1.27 1.28; H4 0.52 -1.29 2.36; C5 0.24 -2.53 0.60; C6 0.08 -3.80 1.39; H7 0.58 -3.74 2.37; H8 -1.00 -4.00 1.57; O9 0.60 -4.95 0.70; Ru(s) -0.45 0.22 -1.37; Ru(s) 1.87 0.46 -0.15; Ru(s) 2.19 -2.21 -0.15; Ru(s) -0.15 -2.49 -1.44; Ru(s) 0.13 -5.19 -1.39; Ru(s) 2.46 -4.92 -0.16"}, "run_times": ["a search for a fragment's poses with the learned potential PET-MAD (89 atoms): 684 s on 16 vCPUs (AMD EPYC).", "relaxations with a learned potential, and not DFT (89 atoms): 21 s on one shared H100.", "rev-vdW-DF2 relaxation of a slab, 6 runs (80 to 89 atoms): 45 to 222 s each on 16 vCPUs (AMD EPYC, Intel Xeon).", "rev-vdW-DF2 single point on a slab, with a search for lower electronic states, 3 runs (80 to 89 atoms): 29 to 504 s each on 16 vCPUs (AMD EPYC).", "r²SCAN+rVV10 single point on a slab, with a search for lower electronic states, 2 runs (80 to 89 atoms): 156 to 267 s each on 16 vCPUs (AMD EPYC, Intel Xeon).", "optB88-vdW single point on a slab, with a search for lower electronic states, 2 runs (80 to 89 atoms): 54 to 57 s each on 16 vCPUs (AMD EPYC).", "RPBE single point on a slab, with a search for lower electronic states, 2 runs (80 to 89 atoms): 37 to 44 s each on 16 vCPUs (AMD EPYC).", "rev-vdW-DF2 force constants of an adsorbate by finite differences in the DFT code, 2 runs (89 atoms): 755 to 884 s each on 16 vCPUs (AMD EPYC, Intel Xeon)."]}